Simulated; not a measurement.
{"formula": "Ca6AuGa5", "space_group": "Cmmm", "property": "Bader charges", "method": {"name": "r²SCAN, with Bader's analysis of the density", "program": "our DFT code", "known_error": "In our tests on over 100 crystals, our DFT code's and VASP's mean charges of an element differed by 0.01 e in the median, and by about 0.3 e at most, in perchlorates, where our DFT code's match a calculation with all the electrons."}, "notes": ["Sites are numbered by element in the order of the structure's list, and are given only where an element's atoms differ by 0.05 e or more.", "A Bader charge is not an oxidation state: in a salt it's usually smaller, and in an alloy it also counts how the atoms share the space.", "Our own script averages the atoms' charges, and gives any maximum of the density on a bond between two like atoms of a non-metal or metalloid to those atoms.", "Electrons between the atoms, as in an electride, count as an atom's unless the density has a maximum there.", "The values leave out spin–orbit coupling."], "values": {"mean_charges_e": {"Ca": 1.32, "Au": -1.61, "Ga": -1.26}, "charges_of_unlike_sites_e": {"Ga1": -1.29, "Ga2": -1.23, "Ga3": -1.28}, "mean_basin_volumes_Å3": {"Ca": 14.6, "Au": 36.0, "Ga": 33.2}}, "structure": {"cell": {"a": 5.135, "b": 15.471, "c": 7.294}, "sites": [["Ca", "4k", 0, 0, 0.2463], ["Ca", "8n", 0, 0.3363, 0.2504], ["Au", "2b", 0.5, 0, 0], ["Ga", "2c", 0.5, 0, 0.5], ["Ga", "4i", 0, 0.1737, 0], ["Ga", "4j", 0, 0.169, 0.5]], "relaxed_in": "r²SCAN", "starting_structure": "a calculated one from the Alexandria database"}, "ground_state": {"method": "r²SCAN", "program": "our DFT code", "energy_above_hull_meV_per_atom": 56, "magnetic_order": "none"}, "run_times": {"this_property": ["Our DFT code, r²SCAN single point with Bader charges (12 atoms, 320 k-points): 14 s on 16 vCPUs (AMD EPYC)."]}}